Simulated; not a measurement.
{"formula": "SrLa2Zn6", "space_group": "P6/mmm", "property": "Bader charges", "method": {"name": "r²SCAN, with Bader's analysis of the density", "program": "our DFT code", "known_error": "In our tests on over 100 crystals, our DFT code's and VASP's mean charges of an element differed by 0.01 e in the median, and by about 0.3 e at most, in perchlorates, where our DFT code's match a calculation with all the electrons."}, "notes": ["A Bader charge is not an oxidation state: in a salt it's usually smaller, and in an alloy it also counts how the atoms share the space.", "Our own script averages the atoms' charges, and gives any maximum of the density on a bond between two like atoms of a non-metal or metalloid to those atoms.", "Electrons between the atoms, as in an electride, count as an atom's unless the density has a maximum there."], "values": {"mean_charges_e": {"Sr": 1.33, "La": 1.36, "Zn": -0.68}, "mean_basin_volumes_Å3": {"Sr": 19.3, "La": 24.4, "Zn": 23.6}}, "structure": {"cell": {"a": 7.945, "c": 3.838}, "sites": [["Sr", "1a", 0, 0, 0], ["La", "2c", "1/3", "2/3", 0], ["Zn", "6k", 0.3337, 0, 0.5]], "relaxed_in": "r²SCAN", "starting_structure": "a calculated one from the Alexandria database"}, "ground_state": {"method": "r²SCAN", "program": "our DFT code", "energy_above_hull_meV_per_atom": 28, "magnetic_order": "none"}, "run_times": {"this_property": ["Our DFT code, r²SCAN single point with Bader charges (9 atoms, 637 k-points): 21 s on 4 vCPUs (AMD EPYC)."]}}